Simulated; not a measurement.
{"material": "amorphous Hf₀.₈P₀.₂O₂.₁ on monolayer WSe₂", "family": "amorphous insulators on monolayer channels", "design": {"channel": "WSe2", "host": "Hf", "guest": "P", "share": 0.2, "nitrogen": 0}, "what": "one periodic stack of amorphous Hf₀.₈P₀.₂O₂.₁ and monolayer WSe₂, with two interfaces", "formula": "Hf32W12H8O88P8Se24", "method": "A stack is periodic, with one perfect trigonal prismatic sheet of 12 formula units between the two faces of a film of the insulator. The film was melted and quenched alone by the learned potential PET-MAD, with every mass set to 25 u, and four hydrogens on each face, which extra anions balance (two H₂O in an oxide). Restraints kept it within 21 Å, the anions apart, and each hydrogen on an anion near its face. That potential, with D3's dispersion, laid the sheet on the film and set the stack's height. Then r²SCAN+rVV10 relaxed its atoms for up to about eight steps at Γ, and r²SCAN at one other k-point lined up the sheet and the film's middle by the potentials at their atoms. The insulator's edges are medians over 6 cells of the glass alone, which PET-MAD quenched and r²SCAN relaxed. They are from PBE0 with 1/ε∞ of exact exchange, in one snapshot of PET-MAD's zero-point and 300 K vibrations. The sheet is cut from the 2H crystal, as r²SCAN+rVV10 relaxes that. Its edges are the free sheet's in HSE06, each moved as spin–orbit coupling moves r²SCAN's. The code is our DFT code, but for the crystal, the spin–orbit shifts and the glass's ε∞, which are VASP's.", "check_against_measurements": {"summary": "This method failed its check, against 20 barriers for holes by photoemission on MoS₂ and WS₂ of one or more layers. A change of insulator was 1.31 eV off (root mean square), where 0.5 was allowed and predicting no change gives 1.28. The values were 1.0 eV off, and the worst, one each of TiO₂ and ZnO, 2.5 eV. Three changes of channel on silica were 0.95 eV off, against 0.57. Six conduction edges by internal photoemission were from 0.4 eV too low to 1.4 eV too high. These figures are from before hydrogen was tethered to the anions in the melt. The channel's gap, which the barrier for electrons subtracts, is unchecked, as are the density, the permittivity and the bonds.", "properties": {}}, "caveats": ["The barriers rest on the dipoles of the film's faces, which the potential and the assumed amount of hydrogen set, and the standard errors leave that out. The potential feels no long-range field, and nothing keeps a film unpolarised. So a stack's barriers are for the film's middle, between faces whose own can differ by 2 eV. An insulator that is grown on a sheet may meet it quite differently, and its screening of the sheet's gap isn't included.", "A stack has a gap if r²SCAN gives it over 0.3 eV at its one k-point. The others are averaged in, and the mean is unsound if they are the majority.", "By our own rule, a cell is partly crystallised if its cations' strongest Bragg peak is over half a perfect crystal's. Glassy ones have 0.15 to 0.4 of it, and some lie between.", "The hybrid's gaps of these glasses can miss those of real films by about 2 eV either way. Silica's is 9.9 eV against a measured 8.9 (Afanas'ev and Stesmans, 2000).", "The quick quench leaves defects in some films, such as molecules of water, or silicon with under four anions."], "this_stack": {"electron_barrier_ev": 1.373, "hole_barrier_ev": 3.821, "r2scan_gap_at_one_k_point_ev": 2.263}, "mean_of_all_stacks": {"electron_barrier_ev": 1.611, "hole_barrier_ev": 3.583, "percent_with_a_gap": 100.0}, "partly_crystallised": false, "strongest_bragg_peak_of_the_cations": 0.263, "closest_pair_across_without_hydrogen": {"atoms": "Se–O", "angstrom": 3.09}, "hydrogens_on_no_anion": 0, "oxygens_with_two_or_more_hydrogens": 1, "quench_ps": 14.7, "structure_from_learned_potential": {"lattice_angstrom": [[11.424, 0.0, 0.0], [-5.712, 9.894, 0.0], [0.0, 0.0, 25.113]], "sites_fractional": [["W", 0.1688, 0.6809, 0.0697], ["Se", 0.8352, 0.3466, 0.0036], ["Se", 0.8347, 0.3485, 0.1364], ["W", 0.3347, 0.0141, 0.0695], ["Se", 0.0018, 0.6806, 0.0034], ["Se", 0.0014, 0.6828, 0.1342], ["W", 0.1681, 0.1808, 0.0696], ["Se", 0.8343, 0.8483, 0.0028], ["Se", 0.8356, 0.8471, 0.1348], ["W", 0.3354, 0.5142, 0.0702], ["Se", 0.0015, 0.1812, 0.004], ["Se", 0.0013, 0.1798, 0.1364], ["W", 0.5006, 0.8468, 0.0701], ["Se", 0.1683, 0.5123, 0.0046], ["Se", 0.168, 0.5146, 0.1363], ["W", 0.5016, 0.3475, 0.0698], ["Se", 0.1694, 0.016, 0.0026], ["Se", 0.1671, 0.0131, 0.1354], ["W", 0.6681, 0.6805, 0.0694], ["Se", 0.335, 0.3478, 0.0036], ["Se", 0.3346, 0.3469, 0.1361], ["W", 0.8355, 0.0144, 0.07], ["Se", 0.5012, 0.6805, 0.0037], ["Se", 0.5023, 0.6811, 0.1363], ["W", 0.6679, 0.1818, 0.0701], ["Se", 0.3352, 0.8471, 0.0034], ["Se", 0.334, 0.8476, 0.136], ["W", 0.8342, 0.5134, 0.0694], ["Se", 0.5016, 0.1811, 0.0035], ["Se", 0.5007, 0.1806, 0.1361], ["W", 0.0019, 0.849, 0.0684], ["Se", 0.6679, 0.5136, 0.0032], ["Se", 0.669, 0.5146, 0.1359], ["W", 0.0008, 0.3468, 0.0705], ["Se", 0.6685, 0.0144, 0.0049], ["Se", 0.6681, 0.0144, 0.1359], ["O", 0.4766, 0.125, 0.6072], ["O", 0.3277, 0.9776, 0.7784], ["Hf", 0.1147, 0.3742, 0.4646], ["O", 0.7923, 0.9721, 0.2415], ["O", 0.0477, 0.1179, 0.8841], ["O", 0.9936, 0.4839, 0.7982], ["O", 0.3331, 0.5901, 0.8866], ["P", 0.5843, 0.2042, 0.6485], ["O", 0.1318, 0.5103, 0.2807], ["O", 0.0362, 0.353, 0.3729], ["Hf", 0.9933, 0.1724, 0.701], ["O", 0.7333, 0.9472, 0.3519], ["O", 0.9456, 0.839, 0.4815], ["O", 0.1728, 0.7636, 0.7327], ["O", 0.9431, 0.71, 0.6441], ["O", 0.9837, 0.6037, 0.2432], ["O", 0.7844, 0.1281, 0.5538], ["P", 0.0749, 0.6083, 0.286], ["O", 0.2084, 0.7521, 0.2882], ["O", 0.7337, 0.5369, 0.5754], ["O", 0.8597, 0.0108, 0.4509], ["O", 0.0561, 0.2179, 0.5259], ["O", 0.2724, 0.6307, 0.6597], ["O", 0.8889, 0.7887, 0.3594], ["O", 0.9699, 0.5139, 0.6163], ["Hf", 0.029, 0.05, 0.4871], ["P", 0.0189, 0.1887, 0.8422], ["O", 0.046, 0.5143, 0.4526], ["Hf", 0.0336, 0.8215, 0.414], ["O", 0.9556, 0.8437, 0.2468], ["P", 0.2235, 0.5251, 0.7033], ["Hf", 0.1925, 0.5489, 0.8346], ["O", 0.0324, 0.0195, 0.6992], ["O", 0.2163, 0.8281, 0.4127], ["O", 0.4188, 0.8393, 0.739], ["Hf", 0.3945, 0.1631, 0.473], ["O", 0.8602, 0.1577, 0.8481], ["O", 0.7664, 0.2238, 0.3569], ["Hf", 0.4538, 0.5925, 0.4698], ["O", 0.7165, 0.3437, 0.4326], ["O", 0.5714, 0.6134, 0.3987], ["Hf", 0.7212, 0.598, 0.3649], ["Hf", 0.3006, 0.9084, 0.3372], ["O", 0.5676, 0.9768, 0.5073], ["O", 0.2688, 0.7531, 0.8211], ["Hf", 0.9019, 0.4199, 0.3947], ["Hf", 0.5583, 0.7813, 0.3642], ["O", 0.0181, 0.1377, 0.7842], ["Hf", 0.932, 0.7786, 0.563], ["O", 0.9036, 0.2784, 0.7357], ["O", 0.0051, 0.5814, 0.3422], ["O", 0.6699, 0.608, 0.659], ["O", 0.7683, 0.8033, 0.572], ["Hf", 0.1944, 0.0021, 0.7303], ["O", 0.1593, 0.7824, 0.5773], ["Hf", 0.199, 0.1509, 0.368], ["Hf", 0.2655, 0.0248, 0.5843], ["O", 0.6767, 0.7123, 0.304], ["O", 0.0239, 0.2483, 0.6278], ["O", 0.5696, 0.2744, 0.5101], ["O", 0.5205, 0.7067, 0.5415], ["O", 0.8102, 0.0115, 0.7084], ["O", 0.069, 0.974, 0.5651], ["O", 0.2691, 0.1953, 0.6289], ["Hf", 0.8717, 0.9084, 0.2968], ["Hf", 0.7962, 0.5055, 0.6467], ["O", 0.2729, 0.5623, 0.7603], ["P", 0.6271, 0.6451, 0.7132], ["P", 0.9434, 0.4249, 0.744], ["O", 0.0955, 0.4441, 0.5462], ["O", 0.222, 0.3911, 0.6923], ["O", 0.5963, 0.9227, 0.6269], ["O", 0.7819, 0.9166, 0.8231], ["O", 0.6572, 0.0281, 0.7854], ["Hf", 0.2238, 0.4572, 0.3389], ["O", 0.0455, 0.8953, 0.7823], ["O", 0.8437, 0.464, 0.7218], ["Hf", 0.1074, 0.6176, 0.5248], ["O", 0.2871, 0.5072, 0.4151], ["O", 0.4015, 0.6419, 0.3119], ["O", 0.2805, 0.1882, 0.5293], ["Hf", 0.5849, 0.2244, 0.3634], ["Hf", 0.2256, 0.3042, 0.5737], ["O", 0.3975, 0.2271, 0.3971], ["Hf", 0.7424, 0.4792, 0.4949], ["O", 0.6664, 0.4182, 0.337], ["O", 0.8197, 0.3667, 0.5279], ["Hf", 0.8824, 0.1275, 0.3876], ["O", 0.5106, 0.5098, 0.7327], ["O", 0.159, 0.9639, 0.3432], ["O", 0.588, 0.5352, 0.5003], ["O", 0.5836, 0.749, 0.705], ["O", 0.0709, 0.4997, 0.704], ["Hf", 0.1238, 0.714, 0.6532], ["O", 0.5675, 0.3268, 0.6686], ["O", 0.6331, 0.9722, 0.8804], ["Hf", 0.8928, 0.9066, 0.7605], ["Hf", 0.3909, 0.3407, 0.6845], ["O", 0.8436, 0.5934, 0.4229], ["O", 0.8801, 0.2511, 0.4502], ["O", 0.298, 0.4304, 0.5079], ["Hf", 0.5908, 0.5989, 0.579], ["O", 0.2915, 0.7065, 0.4962], ["O", 0.7345, 0.2922, 0.628], ["O", 0.1057, 0.209, 0.4261], ["O", 0.0538, 0.5661, 0.8916], ["O", 0.3309, 0.9867, 0.5112], ["O", 0.518, 0.0936, 0.4317], ["O", 0.4529, 0.0851, 0.3148], ["O", 0.437, 0.8634, 0.3703], ["O", 0.259, 0.3149, 0.3222], ["O", 0.5223, 0.783, 0.4419], ["O", 0.1571, 0.0243, 0.4386], ["O", 0.3044, 0.2, 0.7367], ["Hf", 0.4034, 0.8754, 0.456], ["O", 0.1037, 0.3434, 0.8417], ["Hf", 0.6924, 0.1849, 0.4901], ["O", 0.219, 0.9304, 0.6581], ["Hf", 0.9163, 0.3148, 0.584], ["O", 0.4131, 0.4542, 0.6102], ["Hf", 0.6048, 0.9447, 0.7058], ["Hf", 0.6622, 0.9162, 0.5587], ["O", 0.9396, 0.6343, 0.5174], ["O", 0.9987, 0.0817, 0.3365], ["O", 0.5837, 0.1147, 0.6931], ["O", 0.7554, 0.7065, 0.7477], ["P", 0.7326, 0.0174, 0.8319], ["P", 0.301, 0.8342, 0.7695], ["H", 0.6218, 0.6715, 0.2729], ["H", 0.9741, 0.7695, 0.2448], ["H", 0.7471, 0.0211, 0.2505], ["H", 0.3633, 0.6829, 0.2892], ["H", 0.9771, 0.5573, 0.8717], ["H", 0.6738, 0.9907, 0.9158], ["H", 0.0695, 0.6248, 0.922], ["H", 0.4089, 0.6784, 0.8934]]}, "structure_after_r2scan": {"lattice_angstrom": [[11.424, 0.0, 0.0], [-5.712, 9.894, 0.0], [0.0, 0.0, 25.113]], "sites_fractional": [["W", 0.2251, 0.7539, 0.073], ["Se", 0.8907, 0.4195, 0.0065], ["Se", 0.8899, 0.4189, 0.1395], ["W", 0.391, 0.0867, 0.0727], ["Se", 0.058, 0.7521, 0.006], ["Se", 0.0585, 0.7553, 0.1386], ["W", 0.2243, 0.2536, 0.0727], ["Se", 0.8907, 0.9198, 0.0051], ["Se", 0.8933, 0.9214, 0.1382], ["W", 0.3914, 0.5864, 0.0733], ["Se", 0.0586, 0.2545, 0.0059], ["Se", 0.0572, 0.2523, 0.1395], ["W", 0.5568, 0.9191, 0.0729], ["Se", 0.2246, 0.5862, 0.0072], ["Se", 0.2241, 0.5867, 0.1398], ["W", 0.5577, 0.4202, 0.0731], ["Se", 0.2254, 0.0881, 0.0056], ["Se", 0.2233, 0.0859, 0.139], ["W", 0.7256, 0.7542, 0.0728], ["Se", 0.3915, 0.4204, 0.0065], ["Se", 0.3908, 0.4195, 0.1397], ["W", 0.8923, 0.0866, 0.0721], ["Se", 0.5575, 0.7525, 0.0065], ["Se", 0.5586, 0.7534, 0.1396], ["W", 0.7237, 0.254, 0.0725], ["Se", 0.391, 0.92, 0.0062], ["Se", 0.3911, 0.9203, 0.1396], ["W", 0.8914, 0.5862, 0.0731], ["Se", 0.557, 0.2539, 0.0062], ["Se", 0.5575, 0.2532, 0.1395], ["W", 0.058, 0.9206, 0.0715], ["Se", 0.7247, 0.5866, 0.0066], ["Se", 0.7254, 0.5874, 0.1397], ["W", 0.0569, 0.4192, 0.0732], ["Se", 0.7242, 0.0863, 0.0067], ["Se", 0.7251, 0.0874, 0.1383], ["O", 0.462, 0.1045, 0.607], ["O", 0.3111, 0.9577, 0.7764], ["Hf", 0.0994, 0.3561, 0.4632], ["O", 0.7758, 0.9581, 0.2436], ["O", 0.0262, 0.1012, 0.8846], ["O", 0.9876, 0.4736, 0.7965], ["O", 0.329, 0.5643, 0.8795], ["P", 0.5712, 0.1847, 0.6478], ["O", 0.1098, 0.4882, 0.2795], ["O", 0.0196, 0.3332, 0.373], ["Hf", 0.9735, 0.1497, 0.7014], ["O", 0.7168, 0.9252, 0.3541], ["O", 0.9334, 0.8218, 0.4815], ["O", 0.1526, 0.7425, 0.7314], ["O", 0.9274, 0.6895, 0.6444], ["O", 0.9661, 0.5886, 0.2426], ["O", 0.7679, 0.1073, 0.5525], ["P", 0.0574, 0.5897, 0.2846], ["O", 0.1926, 0.7314, 0.2874], ["O", 0.7201, 0.5189, 0.5746], ["O", 0.8462, 0.9929, 0.4526], ["O", 0.0405, 0.2002, 0.5268], ["O", 0.2556, 0.6132, 0.6568], ["O", 0.8725, 0.7727, 0.3602], ["O", 0.9555, 0.4962, 0.6133], ["Hf", 0.0168, 0.033, 0.4876], ["P", 0.001, 0.1705, 0.8411], ["O", 0.0266, 0.4938, 0.4519], ["Hf", 0.0177, 0.8024, 0.4133], ["O", 0.9317, 0.8173, 0.2482], ["P", 0.2088, 0.5067, 0.7001], ["Hf", 0.185, 0.5306, 0.8329], ["O", 0.0138, 0.9971, 0.6988], ["O", 0.2016, 0.8104, 0.4113], ["O", 0.3975, 0.8188, 0.7342], ["Hf", 0.3785, 0.1426, 0.4717], ["O", 0.843, 0.1404, 0.844], ["O", 0.7492, 0.2022, 0.3575], ["Hf", 0.4392, 0.5718, 0.4681], ["O", 0.6998, 0.3234, 0.4324], ["O", 0.5567, 0.5938, 0.3978], ["Hf", 0.7068, 0.581, 0.3631], ["Hf", 0.2846, 0.8892, 0.3355], ["O", 0.552, 0.9555, 0.5054], ["O", 0.2552, 0.7338, 0.8185], ["Hf", 0.8845, 0.4006, 0.3933], ["Hf", 0.5398, 0.7607, 0.3627], ["O", 0.0028, 0.1153, 0.7837], ["Hf", 0.9189, 0.7601, 0.5623], ["O", 0.8906, 0.26, 0.7378], ["O", 0.9885, 0.5635, 0.3414], ["O", 0.6563, 0.5898, 0.6581], ["O", 0.7542, 0.7849, 0.5712], ["Hf", 0.1772, 0.9836, 0.7295], ["O", 0.1374, 0.7655, 0.5756], ["Hf", 0.1815, 0.1307, 0.3672], ["Hf", 0.2502, 0.0064, 0.5833], ["O", 0.6589, 0.694, 0.3029], ["O", 0.0008, 0.226, 0.629], ["O", 0.5521, 0.2535, 0.51], ["O", 0.5063, 0.6871, 0.5394], ["O", 0.7917, 0.9901, 0.71], ["O", 0.054, 0.9569, 0.5651], ["O", 0.2553, 0.1771, 0.6272], ["Hf", 0.8538, 0.8901, 0.2963], ["Hf", 0.7819, 0.4856, 0.6456], ["O", 0.2596, 0.5429, 0.7568], ["P", 0.6123, 0.6254, 0.7124], ["P", 0.9321, 0.4079, 0.7437], ["O", 0.0813, 0.4247, 0.5448], ["O", 0.2105, 0.3747, 0.6876], ["O", 0.5839, 0.9025, 0.6257], ["O", 0.7664, 0.8963, 0.8242], ["O", 0.6308, 0.9947, 0.7871], ["Hf", 0.205, 0.4374, 0.3374], ["O", 0.0309, 0.8766, 0.7823], ["O", 0.8314, 0.4444, 0.7204], ["Hf", 0.0863, 0.5953, 0.5245], ["O", 0.2697, 0.4886, 0.4136], ["O", 0.3827, 0.6205, 0.3108], ["O", 0.2635, 0.1692, 0.5273], ["Hf", 0.5689, 0.2052, 0.3626], ["Hf", 0.2141, 0.2878, 0.572], ["O", 0.3824, 0.2097, 0.3965], ["Hf", 0.7253, 0.4585, 0.494], ["O", 0.6565, 0.4001, 0.3374], ["O", 0.8041, 0.3472, 0.5269], ["Hf", 0.8653, 0.1064, 0.3879], ["O", 0.4969, 0.4892, 0.7316], ["O", 0.1432, 0.9448, 0.3424], ["O", 0.5724, 0.5142, 0.4997], ["O", 0.5657, 0.7269, 0.7042], ["O", 0.0551, 0.4766, 0.7014], ["Hf", 0.1091, 0.6977, 0.6518], ["O", 0.554, 0.3072, 0.6676], ["O", 0.627, 0.9598, 0.8842], ["Hf", 0.8775, 0.8873, 0.7617], ["Hf", 0.3767, 0.3222, 0.6831], ["O", 0.826, 0.5733, 0.4217], ["O", 0.8632, 0.2309, 0.4498], ["O", 0.2833, 0.4113, 0.5062], ["Hf", 0.5776, 0.5815, 0.5777], ["O", 0.2707, 0.6882, 0.4962], ["O", 0.7207, 0.2715, 0.6267], ["O", 0.0914, 0.1902, 0.4268], ["O", 0.0613, 0.5579, 0.8937], ["O", 0.3154, 0.9673, 0.5106], ["O", 0.5012, 0.0741, 0.4311], ["O", 0.4368, 0.0672, 0.3144], ["O", 0.4224, 0.846, 0.3687], ["O", 0.2408, 0.2955, 0.3222], ["O", 0.5003, 0.7593, 0.4402], ["O", 0.1425, 0.0055, 0.4377], ["O", 0.2883, 0.1816, 0.7349], ["Hf", 0.3858, 0.8544, 0.4549], ["O", 0.0864, 0.3243, 0.838], ["Hf", 0.6761, 0.165, 0.4895], ["O", 0.2041, 0.9126, 0.6572], ["Hf", 0.9021, 0.293, 0.5818], ["O", 0.4011, 0.4349, 0.6084], ["Hf", 0.5872, 0.9223, 0.7051], ["Hf", 0.6481, 0.8968, 0.5569], ["O", 0.9213, 0.6148, 0.516], ["O", 0.9825, 0.062, 0.3375], ["O", 0.572, 0.0958, 0.6924], ["O", 0.7397, 0.6875, 0.7472], ["P", 0.7153, 0.9959, 0.8329], ["P", 0.2831, 0.8141, 0.7673], ["H", 0.611, 0.6547, 0.2701], ["H", 0.9503, 0.7432, 0.2439], ["H", 0.7301, 0.0092, 0.2454], ["H", 0.3485, 0.6591, 0.285], ["H", 0.9821, 0.5557, 0.8789], ["H", 0.6758, 0.9999, 0.9172], ["H", 0.0979, 0.6267, 0.9212], ["H", 0.4103, 0.6129, 0.8996]]}, "definitions": "The barrier for holes is the channel's valence edge less the insulator's, and that for electrons is the insulator's conduction edge less the channel's. By our own rule, the glass's valence edge passes over one filled level for every 20 anions, which in oxides usually puts it 0.2 to 0.7 eV under the highest, and with nitrogen can put it further. Its conduction edge passes over up to as many empty levels that are spread over fewer than ten atoms.", "run_times": ["r²SCAN and HSE06 on the channel in our DFT code, 2 runs (3 to 12 atoms): 24 to 45 s each on 16 vCPUs (AMD EPYC, Intel Xeon).", "melt, quench and vibrations of the glass with PET-MAD, 6 runs (93 atoms): 1,009 to 1,897 s each on 4 vCPUs (AMD EPYC, Intel Xeon).", "r²SCAN relaxation of the glass in our DFT code, 6 runs (93 atoms): 113 to 845 s each on 16 vCPUs (AMD EPYC).", "levels of the glass in our DFT code, once with HSE06 and twice with dielectric-dependent PBE0, 6 runs (93 atoms): 370 to 1,429 s each on 16 vCPUs (AMD EPYC, Intel Xeon).", "melt and quench of the film with PET-MAD, 16 runs (136 atoms): 2,160 to 2,617 s each on 4 vCPUs (AMD EPYC).", "relaxation of the sheet on the film with PET-MAD and D3, 16 runs (172 atoms): 290 to 881 s each on 4 vCPUs (AMD EPYC, Intel Xeon).", "r²SCAN+rVV10 relaxation of the stack in our DFT code, 16 runs (172 atoms): 101 to 336 s each on 16 vCPUs (AMD EPYC, Intel Xeon)."]}